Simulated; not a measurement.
{"formula": "BaPdO3", "space_group": "C2/m", "property": "spin–orbit splittings at the band edges", "method": {"name": "r²SCAN with spin–orbit coupling", "program": "dft", "known_error": "In our tests on 11 semiconductors with no atom heavier than tellurium, r²SCAN's split-off energies were typically 5% under the measured ones (in Carrier and Wei, arXiv:cond-mat/0403409), while its gaps are usually too narrow, and its spin splittings have had only one test against measurement (Sakano et al., arXiv:1205.3005)."}, "notes": ["The bands, and so the gap, were made self-consistent with spin–orbit coupling, with no atom moved.", "The crystal has an inversion, which with time reversal keeps every level twofold, so no band's spins are split.", "Coordinates of k are in the reciprocal axes of the conventional cell."], "caution": "The crystal's structure or ground state is in some doubt; see the notes after the results.", "values": {"r²SCAN_gap_without_the_coupling_eV": 1.09, "r²SCAN_gap_with_the_coupling_eV": 1.09, "valence_top_at": "Γ", "conduction_bottom_at": "near k = (0.88, 0.31, −0.37)", "valence_spin_splitting_meV": 0, "valence_spin_splitting_coefficient_α_eV_Å": 0, "conduction_spin_splitting_meV": 0, "conduction_spin_splitting_coefficient_α_eV_Å": 0}, "structure": {"cell": {"a": 10.007, "b": 5.732, "c": 15.333, "beta": 103.25}, "sites": [["Ba", "4i", 0.128, 0, 0.4272], ["Ba", "4i", 0.2857, 0, 0.7505], ["Ba", "4i", 0.3472, 0, 0.0785], ["Pd", "2a", 0, 0, 0], ["Pd", "2d", 0, 0.5, 0.5], ["Pd", "4i", 0.0286, 0, 0.1786], ["Pd", "4i", 0.4084, 0, 0.3215], ["O", "4i", 0.1397, 0, 0.9253], ["O", "4i", 0.198, 0, 0.2779], ["O", "4i", 0.4008, 0, 0.601], ["O", "8j", 0.0717, 0.2567, 0.7691], ["O", "8j", 0.0922, 0.2254, 0.0967], ["O", "8j", 0.1174, 0.2699, 0.5826]], "relaxed_in": "r²SCAN", "starting_structure": "a calculated one from the Alexandria database"}, "ground_state": {"method": "r²SCAN", "program": "dft", "energy_above_hull_meV_per_atom": 26, "magnetic_order": "none"}, "notes_on_the_results": {"notes": ["Without the coupling, neither edge is a threefold level that lies clear of the other bands, so no split-off energy is given.", "The remaining notes are on the crystal's structure and ground state.", "The crystal lies 26 meV per atom above another structure of this formula, one built by analogy with a form of BaMnO₃, in space group P6_3cm.", "In our tests on compounds of Rh, Ir, Pd, Pt or Au with oxygen or a halogen, so narrow a gap in r²SCAN was typically 45 to 65% narrower than HSE06's, which may itself be too wide."]}, "run_times": {"this_property": ["r²SCAN+SOC single point with band energies (30 atoms, 24 k-points, with a search for the band edges over many further k-points): 41 s on 16 vCPUs (Intel Xeon)."]}}